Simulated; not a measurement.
{"formula": "VTe4I", "space_group": "P-1", "property": "orbital make-up of the electronic states", "method": {"name": "r²SCAN+rVV10, with Löwdin's projections of the states", "program": "our DFT code", "known_error": "In our tests on 61 crystals, our DFT code and VASP agreed within 0.05 eV on a centre and 1 point on a share nine times in ten, but another choice of orbitals often changes a share by 10 to 60% of itself, and typically moves a centre by 0.1 eV, or by 0.3 for an early metal's d and 0.7 for a metal's p."}, "notes": ["Our DFT code projects the states on free atoms' orbitals, made orthogonal by Löwdin's method, and our own script averages over energy, so counts and shares are approximate.", "A shell's centre is the mean energy of the middle 80% of its filled states, over all its element's atoms, and its marks are the means around their 10% and 90% points. Its count includes its share of the bonds, so a formally empty shell has one too.", "Energies are from the valence-band top, and states are counted down to −17 eV. A shell may have gaps between its marks, so its centre is a mean and needn't be a level. Weight in a distant band can pull a mark far out, and the centre too.", "The shares of the highest filled and the lowest empty state are means over any states that are degenerate with them. Those within 0.3 eV can differ, since a flatter band nearby can outweigh that state.", "The rest of the states lies in shells that aren't named, such as most elements' outer s, or in no orbital, as between the atoms. Most metals' empty p shells aren't projected on, so their neighbours' counts and shares take in part of that weight.", "These states are calculated without spin–orbit coupling, which would split I 5p and Te 5p."], "caution": "The crystal's structure or ground state is in some doubt; see the notes after the results.", "structure": {"cell": {"a": 6.488, "b": 7.797, "c": 9.079, "alpha": 110.33, "beta": 110.52, "gamma": 100.83}, "sites": [["V", "2i", 0.2505, 0.0025, 0.0012], ["Te", "2i", 0.0532, 0.8525, 0.174], ["Te", "2i", 0.1639, 0.3202, 0.1913], ["Te", "2i", 0.3192, 0.8434, 0.7058], ["Te", "2i", 0.3951, 0.6844, 0.9386], ["I", "2i", 0.3267, 0.1898, 0.5735]], "relaxed_in": "r²SCAN+rVV10", "starting_structure": "a calculated one from the Open Quantum Materials Database"}, "values": {"filled_shells": {"V 3d": {"electrons_per_atom": 4.1, "centre_eV": -1.6, "lower_mark_eV": -5.0, "upper_mark_eV": -0.4}, "Te 5s": {"electrons_per_atom": 1.9, "centre_eV": -11.13, "lower_mark_eV": -13.1, "upper_mark_eV": -6.7}, "Te 5p": {"electrons_per_atom": 4.0, "centre_eV": -2.93, "lower_mark_eV": null, "upper_mark_eV": -0.7}, "I 5p": {"electrons_per_atom": 5.4, "centre_eV": -1.86, "lower_mark_eV": -4.2, "upper_mark_eV": -0.7}}, "shares_within_0.3_eV_of_the_valence_band_top_percent": {"Te 5p": 53, "V 3d": 30, "I 5p": 14, "Te 5s": 1, "the rest": 1}, "shares_within_0.3_eV_of_the_conduction_band_bottom_percent": {"Te 5p": 48, "V 3d": 47, "I 5p": 2, "Te 5s": 1, "the rest": 3}, "shares_of_the_highest_filled_state_percent": {"Te 5p": 49, "V 3d": 39, "I 5p": 9, "Te 5s": 1, "the rest": 1}, "shares_of_the_lowest_empty_state_percent": {"V 3d": 49, "Te 5p": 45, "Te 5s": 1, "I 5p": 1, "the rest": 4}}, "ground_state": {"method": "r²SCAN+rVV10", "program": "our DFT code", "energy_above_hull_meV_per_atom": 99, "magnetic_order": "none"}, "notes_on_the_results": {"notes": ["Part of Te 5p lies far down, among the s bands, which pull its lower mark down to −5.8 eV, so that isn't given as a value.", "The remaining notes are on the crystal's structure and ground state.", "Another structure of this formula, one built by analogy with a form of TaTe₄I, in space group P-1 too, with much the same sites but 4% larger in volume, lies 11 meV per atom below the crystal.", "In r²SCAN+rVV10, a gap as narrow as this crystal's is often half the real one, or less."]}, "run_times": {"this_property": ["Our DFT code, r²SCAN+rVV10 single point with density of states (12 atoms, 100 k-points, 576-point k-mesh for the density of states): 67 s on 16 vCPUs (Intel Xeon)."]}}